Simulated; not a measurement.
{"property": "core-level binding energies and their shifts (XPS)", "surface": "AlN(10-10), with one OH on each top Al and one H on each top N", "species": "AlMe3 (trimethylaluminium), adsorbed whole. Its Al is bonded to 1 O of the surface.", "structure_from": "r²SCAN+rVV10 in our DFT code relaxed it, after a search with a learned potential. It's the lowest structure found in which the adsorbate stays whole, and its reactions, which may lead lower, weren't searched for. In that functional it lies at -1.45 eV from the clean slab and the free adsorbate.", "series": ["Core levels after adsorption of the methylaluminium chlorides on AlN(10-10), with one OH on each top Al and one H on each top N, changing the number of Cl", "Core levels after adsorption of compounds of Al on AlN(10-10), with one OH on each top Al and one H on each top N, changing the ligands", "Core levels after adsorption of the compounds MMe3 on AlN(10-10), with one OH on each top Al and one H on each top N, changing the central atom M", "Core levels after adsorption of AlMe3 on AlN(10-10), changing how the surface is ended"], "slab": "The slab was cut from the bulk crystal, with 4 bilayers and the same ending on its back. That and the lowest 2 bilayers are held. The best arrangements from annealing with the learned potential PET-MAD-S were at most 0.01 eV lower in DFT. Here its cell has 49 Al, 48 N, 12 O, 33 H and 3 C in all, on 0.93 nm², which makes 1.08 of the added species per nm². The clean face is metastable, as a rearranged form of a slab of 132 atoms lies about 1.3 eV lower in r²SCAN+rVV10.", "definition": "A binding energy is the energy that takes one electron out of that atom's core shell, with the other electrons relaxed and the nuclei held, as in the main line of an X-ray photoelectron spectrum (XPS). It counts from the clean face's vacuum level, with the substrate's own lines held where they are on the clean face, as spectra are aligned in practice. A measured spectrum counts from the sample's Fermi level, and so lies several eV lower, so it's the distances between the lines here, the substrate's included, that compare with one. A shift is this line less the other, so that a positive one is a higher binding energy. Its initial-state part is the change in the depth of the shell's Kohn–Sham level without a hole, and its final-state part is the rest, which is negative where the hole is better screened. Satellites, multiplets and vibrations are left out.", "method": "Plane-wave PAW DFT in VASP 6.6.1, in r²SCAN, HSE06 and PBEsol, all on that one structure, with a cutoff of 450 eV, real-space projectors, Gaussian smearing of 0.05 eV, the Γ point, and the Coulomb kernel cut off across the vacuum. The PAW files are Al_GW, N_GW, O, H and C. Each energy is the difference of two self-consistent total energies, with and without the hole (ΔSCF). The hole is spherical and has no spin, and the rest of the core is frozen. The runs have no spin. The electron leaves the slab. Our own classical correction turns the thin slab, with a hole in every cell, into a thick solid with one hole. It treats the hole as a charge in a layered dielectric (after Komsa and Pasquarello, Phys. Rev. Lett. 110, 095505, 2013), whose permittivity is the slab's own answer to a field in r²SCAN. With a hole the bands' fillings are held, with few or no empty bands, so VASP's warnings of too few bands and of their order are expected. The energy is minimised until a step gains under 3 meV, or for at most 16 steps (twice, if those still gain over 30), in PBEsol from the ground state's orbitals, and then in each other functional from the last one's. That aims at the state which grows out of the ground state, though where the hole pulls an empty level down, electrons can drift into it. Charges are Bader's, from critic2, and count the hole's own. They're only a rough guide to a shift, since a hole makes its atom's basin swell, and the border between two atoms of one element moves easily. So a species' gain of Bader electrons overstates what the hole draws from the slab, most of all where its atom is bonded to the surface. A bond here is a distance within about 0.4 Å of the sum of two covalent radii.", "scale": "The calculation gives only differences, so each functional is made to match one measured line of each element, which no shift depends on: Al 2p3/2 at 72.7 eV from the Fermi level in aluminium (as given by Preobrajenski et al., 2021), with HSE06 made to match r²SCAN on AlCl3 gas instead; C 1s at 290.84 eV in CH4 gas (as given by Wang and Chong, 2025); O 1s at 539.9 eV in H2O gas (as given by Ozaki et al., 2016); N 1s at 405.52 eV in NH3 gas (as given by Jana and Herbert, 2023). ", "known_errors": "Our lab check was on OH, water and small molecules on oxides, half of them on TiO₂. r²SCAN missed 14 measured shifts between two lines of one element in one sample by 0.30 eV on average, or 11% of their mean size (HSE06 by 0.31 eV and PBEsol by 0.29 eV), and by 1.1 at most, and had the right sign in 14 of the 14 of 0.2 eV or more. It missed 4 distances between lines of unlike elements by 0.34 eV on average, or 0.16% (HSE06 by 0.26 eV and PBEsol by 0.53 eV), and by 0.5 at most. That met our own marks. It had no case like this one, with such a species on this sort of substrate, so these values' errors may be larger. The scale of Al is set in a metallic crystal, and carries over to other materials less well. On such scales r²SCAN's binding energies of gases were off from measurements by -0.1 to +0.1 eV for Sn, -1.2 to -0.3 eV for Ti, -1.1 to -0.3 eV for Cr, +0.3 to +0.4 eV for Fe and +0.2 to +0.9 eV for Co (at most 0.3%), and no other element was tested. A distance between such a line and another element's has that error too, and shifts between like compounds should be surer. On the molecules by which we chose the PAW files, r²SCAN's shifts differed on average from those of all-electron PySCF, whose whole core relaxes, by 0.15 eV for Al (6%; 6 molecules; 0.09 eV in the final-state part alone), 0.05 eV for C (1%; 10 molecules; 0.03 eV in the final-state part alone), 0.03 eV for O (2%; 8 molecules; 0.05 eV in the final-state part alone) and 0.04 eV for N (1%; 8 molecules; 0.02 eV in the final-state part alone). In tests on a few insulators and semiconductors, a line moved by 0.03 eV on average and 0.16 at most with the holes twice as far apart, at the same coverage (21 holes, in PBEsol); by 0.03 eV on average and 0.10 at most with a thicker slab (9 holes, in PBEsol); by 0.01 eV on average and 0.08 at most with a finer k-mesh (15 holes, in PBEsol); by 0.03 eV on average and 0.13 at most with a cutoff of 600 eV and exact projectors (9 holes, in r²SCAN). Between our thin slabs of one compound, the distance of the substrate's own lines from each other varies by up to about 0.4 eV (0.7 in SrTiO₃). No shift of a surface species from a free molecule was checked against measurements, and such a one also has the error of the face's vacuum level. The lines are for this coverage, and include the field of the species in the other cells. In three PBEsol tests outside metals, a quarter of the coverage moved a line by 0.14 to 0.37 eV, or 14 to 27% of the species' change to the vacuum level. A line also depends on its structure: bonds 0.02 Å shorter moved one molecule's Hf 4f by 0.22 eV.", "substrate": {"about": "Its own lines are of a hole on one atom near the clean slab's middle, which is only 6 Å under its outermost atoms, moved by their initial-state shifts to the mean of that element's atoms there.", "binding_energy_eV": {"Al 2p3/2": {"r²SCAN": 78.35, "HSE06": 78.31, "PBEsol": 78.13}, "N 1s": {"r²SCAN": 401.78, "HSE06": 401.89, "PBEsol": 401.87}}, "electronic_permittivity_in_the_slab's_middle_in_r²SCAN": 4.1, "change_of_the_vacuum_level_from_the_clean_face's_in_r²SCAN_eV": 0.83}, "lines": [{"line": "Al 2p3/2", "atom": "Al1", "which_is": "Al in AlMe3, bonded to 3 C, and to O of the surface", "atoms_like_it_with_itself": 1, "bond_lengths_ang": {"C": [1.97, 1.99, 2.01], "surface O": [1.91]}, "height_over_the_clean_face's_outermost_heavy_atom_ang": 1.8, "binding_energy_eV": {"r²SCAN": 76.91, "HSE06": 76.84, "PBEsol": 76.79}, "shifts": [{"from": "the substrate's own line", "eV": {"r²SCAN": -1.44, "HSE06": -1.47, "PBEsol": -1.34}, "initial-state_part_in_r²SCAN_eV": -2.12, "final-state_part_in_r²SCAN_eV": 0.68}, {"from": "free AlMe3's Al bonded to 3 C", "eV": {"r²SCAN": -2.43, "HSE06": -2.46, "PBEsol": -2.53}, "initial-state_part_in_r²SCAN_eV": -1.27, "final-state_part_in_r²SCAN_eV": -1.16}], "in_r²SCAN": {"bader_charge_without_and_with_the_hole_e": [2.32, 2.43], "species'_gain_of_bader_electrons_with_the_hole": 0.14, "correction_for_the_hole's_images_already_included_eV": 4.22}}, {"line": "C 1s", "atom": "C2", "which_is": "C in AlMe3, bonded to 3 H and Al", "atoms_like_it_with_itself": 3, "bond_lengths_ang": {"H": [1.09, 1.1, 1.1], "Al": [1.99]}, "height_over_the_clean_face's_outermost_heavy_atom_ang": 1.8, "binding_energy_eV": {"r²SCAN": 287.48, "HSE06": 287.51, "PBEsol": 287.51}, "shifts": [{"from": "free AlMe3's C bonded to 3 H and Al", "eV": {"r²SCAN": -1.97, "HSE06": -1.97, "PBEsol": -2.03}, "initial-state_part_in_r²SCAN_eV": -0.86, "final-state_part_in_r²SCAN_eV": -1.11}], "in_r²SCAN": {"bader_charge_without_and_with_the_hole_e": [-0.62, -1.34], "species'_gain_of_bader_electrons_with_the_hole": 0.07, "range_of_the_like_atoms'_initial-state_shifts_from_this_one_eV": [-0.28, 0.22], "correction_for_the_hole's_images_already_included_eV": 4.18}}, {"line": "O 1s", "atom": "O3", "which_is": "surface O bonded to H and Al, and to Al of the species", "atoms_like_it_with_itself": 1, "bond_lengths_ang": {"H": [1.0], "Al": [1.77], "species Al": [1.91]}, "hydrogen_bonds": ["donated to O, 1.66 Å from the H"], "height_over_the_clean_face's_outermost_heavy_atom_ang": 0.0, "binding_energy_eV": {"r²SCAN": 536.94, "HSE06": 536.9, "PBEsol": 536.84}, "in_r²SCAN": {"bader_charge_without_and_with_the_hole_e": [-1.58, -0.94], "correction_for_the_hole's_images_already_included_eV": 3.91}}], "agreement_of_the_functionals": {"shifts_whose_sign_they_agree_on": 3, "shifts_whose_sign_they_disagree_on": 0, "their_mean_span": "0.09 eV, or 5% of the shifts' mean size"}, "clean_face's_top_atoms'_binding_energies_in_r²SCAN_eV": ["O bonded to H and Al, 0.0 Å deep: 536.44", "Al bonded to O and 3 N, 1.6 Å deep: 78.50", "Al bonded to 4 N, 2.6 Å deep: 78.54"], "structure": {"about": "In Å, with z along the outward normal. The atoms with lines are numbered, and the rest of the species and the slab's nearest atoms follow.", "cell_ang": [[10.556, 0.0, 0.0], [-4.685, 8.773, 0.0], [0.0, 0.0, 27.0]], "atoms": ["Al1 0.00 0.00 0.00", "C2 0.07 -1.99 -0.02", "O3 0.58 0.52 -1.75", "C 1.40 0.84 1.11", "H 2.40 0.42 0.93", "H 1.20 0.69 2.18", "H 1.47 1.92 0.96", "C -1.79 0.89 0.17", "H -2.17 1.38 -0.74", "H -1.64 1.71 0.89", "H -2.62 0.31 0.58", "H -0.68 -2.50 -0.63", "H 1.05 -2.37 -0.33", "H -0.07 -2.36 1.00", "H 1.48 0.93 -1.58", "Al 0.09 0.86 -3.41", "H -2.31 -0.83 -1.04", "H -1.42 -3.00 -2.54", "H 1.36 -1.58 -2.51", "H -3.77 1.40 -2.55", "O -2.66 -1.29 -1.81", "H -1.02 2.88 -2.55", "O 2.94 1.68 -1.82", "O 2.65 -4.14 -1.80", "H 3.34 -3.74 -1.26", "N 1.71 1.08 -4.34", "H 3.52 2.07 -1.16", "H -4.28 3.58 -1.16", "N -0.82 2.51 -3.49", "N -1.22 -3.34 -3.49", "N 1.53 -1.87 -3.48", "N -3.56 1.05 -3.49", "N -1.03 -0.38 -4.28", "Al 2.82 2.32 -3.44", "O -4.88 3.15 -1.78", "Al -2.70 -0.63 -3.40", "Al 2.60 -0.58 -4.34", "Al 2.42 -3.55 -3.40"]}, "run_times": ["the ground state of a slab in VASP, in PBEsol and then r²SCAN and then HSE06, with its answer to a field (145 atoms): 813 s on 16 vCPUs (AMD EPYC).", "a core hole of a slab in VASP, in PBEsol and then r²SCAN and then HSE06, 3 runs (145 atoms): 526 to 583 s each on 16 vCPUs (AMD EPYC, Intel Xeon)."]}